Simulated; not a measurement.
{"fragment": "CH4", "formula": "CH4", "face": "CoAl(110)", "about": "Part of a network of reactions for the thermal atomic layer deposition of CoAl on itself. The slab was cut from the crystal at rev-vdW-DF2's lattice (a = 2.839 Å), and is 6.2 Å thick, with its lowest 50% of atoms held and Al and Co outermost. It's the face that NiAl and RhAl have lowest in rev-vdW-DF2, and its surface energy is 5% above that of CoAl's own lowest, (210), at the middle of the film's range of chemical potentials. In rev-vdW-DF2's tests of this slab with Cl, CO and an adatom, a finer k-mesh than the energies' moved an energy of adsorption by up to 0.02 eV (0.8%), a wider cell (where the site was the same) by 0.006 eV (0.3%), and more held layers by 0.04 eV (1.9%), where the percentages are of those energies' mean size. The clean slab has no moment in rev-vdW-DF2, but r²SCAN+rVV10 has a magnetic state that is 41 meV an atom lower, which isn't used.", "method": "Plane-wave PAW DFT. rev-vdW-DF2 made the structures and vibrations, from starts that learned potentials proposed, and r²SCAN+rVV10, optB88-vdW and RPBE are single points on those structures. optB88-vdW is close kin to rev-vdW-DF2, so their agreement shows little, and RPBE has no dispersion, so it binds large fragments too weakly. A star marks what is adsorbed. Each fragment is alone in its cell on a clean face, where a film that grows is crowded and rough. Energies are electronic, with no zero-point energy unless they say so. The slab is Al32Co32, with its lowest 32 atoms held, in a cell of 0.91 nm² by 25 Å, with a dipole correction. Its k-mesh is 2×2 shifted for structures and 3×3 shifted for energies, which are extrapolated from a Gaussian smearing of 0.2 eV. Each energy had a search for lower electronic states. rev-vdW-DF2's also tested for a magnet, and the other methods have spin only where it found one. Free molecules and solids were relaxed in rev-vdW-DF2 too, in cells and meshes of their own, and each method has one cutoff for them and the slab. Atoms count as bonded within 1.22 times the sum of their covalent radii plus 0.1 Å, and hollows of different stacking aren't told apart. Wavenumbers are with the slab held still, so by the reduced mass the stretch of a bond to one of its atoms is too low, by up to about half where that atom is much the lighter.", "search": "The learned potential PET-MAD relaxed 32 starts, which were made by docking it at random sites. It then tried 16 changes to the lowest. Another learned potential relaxed 96 more starts. DFT relaxed 5 of the proposed structures.", "known_errors": ["Against 9 binding energies of H, O and small molecules on Ru, Rh and Ir, derived from measurements, the mean absolute error was 0.33 eV (29% of the mean size) in rev-vdW-DF2, 0.49 (43%) in r²SCAN+rVV10, 0.33 (29%) in optB88-vdW and 0.29 (25%) in RPBE. In rev-vdW-DF2, all of them were too strong. RPBE's error is mostly that of NH₃ and two alkanes, which it binds too weakly or not at all. In rev-vdW-DF2, 7 differences between them of over 0.2 eV (0.61 on average) were 25% off, and 100% had the right sign. So rev-vdW-DF2 missed our pass mark (0.2 eV and 25%, with differences under 50% off and 85% right in sign). Trends between faces are barely tested. No measured case had a halogen, a precursor or a large ligand, or was on Mo or a compound.", "A random 75 early fragments were searched again, about three times as hard and from another seed. In rev-vdW-DF2 that found a state over 0.1 eV lower (3% of a mean formation energy) in 6 of them, by at most 0.8 eV. The larger ones among them had had about 50 to 65 starts on PET-MAD, where later ones have 112."], "adsorption_energy_eV": {"reaction": "CH4(g) → CH4*", "rev-vdW-DF2": -0.12, "r²SCAN+rVV10": -0.13, "optB88-vdW": -0.15, "RPBE": 0.05, "range": "0.20 eV, 178% of their mean size (0.03 eV without RPBE)", "signs": "differ, but only by RPBE's"}, "desorption": {"about": "Whole, by detailed balance with an ideal gas, assuming that every collision sticks with no barrier, on 15 sites a nm². It may react sooner. The adsorbate's atoms vibrate harmonically on a rigid slab, with imaginary modes and those under 50 cm⁻¹ raised to that, which understates the entropy of what is loosely bound.", "°C": [200, 300, 400], "rev-vdW-DF2_zero_point_change_on_adsorbing_eV": 0.02, "free_energy_of_adsorption_at_10_Pa_eV": {"rev-vdW-DF2": [0.68, 0.84, 0.98], "r²SCAN+rVV10": [0.67, 0.82, 0.97], "optB88-vdW": [0.65, 0.8, 0.95]}, "log10_rate_constant_per_s": {"rev-vdW-DF2": [11.6, 11.6, 11.6], "r²SCAN+rVV10": [11.5, 11.5, 11.5], "optB88-vdW": [11.2, 11.3, 11.3], "range": [0.4, 0.3, 0.3]}, "unbound_at_this_structure_or_too_weakly_bound_for_a_rate_in": ["RPBE"]}, "in_rev-vdW-DF2": {"bonded": "no bond to the slab", "bonds_to_the_slab_Å": "none, and the nearest contact is 3.30 Å", "own_bonds_Å": {"C1–H2": 1.1, "C1–H3": 1.1, "C1–H4": 1.1, "C1–H5": 1.1}, "bader_charge_e": -0.03, "bader_charges_e": {"C1": -0.01, "H2": -0.01, "H3": -0.01, "H4": 0.0, "H5": -0.01}, "work_function_eV": {"clean": 5.0, "with_it": 4.95}, "largest_move_of_a_slab_atom_Å": 0.01, "wavenumbers_cm-1": "6i 29 62 64 89 94 1282 1286 1288 1501 1501 2937 3039 3044 3054", "structure_Å": "C1 0.00 0.00 3.64; H2 -0.21 -1.01 3.27; H3 -0.88 0.64 3.48; H4 0.23 -0.04 4.71; H5 0.86 0.41 3.09"}, "run_times": ["a search for a fragment's poses with the learned potential PET-MAD (69 atoms): 171 s on 16 vCPUs (Intel Xeon).", "relaxations with a learned potential, and not DFT (69 atoms): 6 s on one shared H100.", "rev-vdW-DF2 relaxation of a slab, 6 runs (64 to 69 atoms): 17 to 198 s each on 16 vCPUs (AMD EPYC).", "rev-vdW-DF2 single point on a slab, with a search for lower electronic states, 3 runs (64 to 69 atoms): 11 to 310 s each on 16 vCPUs (AMD EPYC).", "r²SCAN+rVV10 single point on a slab, with a search for lower electronic states, 2 runs (64 to 69 atoms): 66 to 112 s each on 16 vCPUs (AMD EPYC).", "optB88-vdW single point on a slab, with a search for lower electronic states, 2 runs (64 to 69 atoms): 23 to 43 s each on 16 vCPUs (AMD EPYC).", "RPBE single point on a slab, with a search for lower electronic states, 2 runs (64 to 69 atoms): 18 to 31 s each on 16 vCPUs (AMD EPYC).", "rev-vdW-DF2 force constants of an adsorbate by finite differences in the DFT code (69 atoms): 360 s on 16 vCPUs (AMD EPYC)."]}